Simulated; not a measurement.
{"formula": "Fr3Na2F5", "space_group": "I4/mmm", "property": "refractive index and optical absorption", "method": {"name": "r²SCAN with spin–orbit coupling, by independent particles, with the shift that would give HSE06's gap without the coupling, and without excitons, local fields or phonons", "program": "dft", "known_error": "In our tests it missed 15 measured gaps of compounds of Tl, Pb or Bi by 0.4 eV on average, mostly too low, and eight refractive indices were 4% too high."}, "notes": ["Each transition is smeared by 0.1 eV, which limits how well an onset is placed.", "The onsets rest on HSE06's gap, which is too narrow in such halides, and leave out excitons, which lower a real edge and so take back part of that error. In our tests on five, that gap lay from 1.5 eV under the measured edge of absorption to 0.3 above it.", "The remaining notes are on the crystal's structure and ground state.", "Nearly all the compounds of Fr from which the hull is built are copies of like elements' compounds, so a missing competing phase is likelier than usual.", "The gap of a halide in r²SCAN is typically 25 to 35% too narrow, by our tests.", "With spin–orbit coupling a gap in r²SCAN is usually too narrow, so it needn't be nearer the real one than the gap without."], "structure": {"cell": {"a": 4.346, "c": 23.596}, "sites": [["Fr", "2a", 0, 0, 0], ["Fr", "4e", 0, 0, 0.3682], ["Na", "4e", 0, 0, 0.2226], ["F", "2b", 0, 0, 0.5], ["F", "4d", 0, 0.5, 0.25], ["F", "4e", 0, 0, 0.1288]], "relaxed_in": "r²SCAN", "starting_structure": "a guess, made by putting other elements into another crystal's structure, with its cell estimated from like compounds, by learned potentials and a fit to DFT's volumes"}, "values": {"refractive_index_at_long_wavelengths": 1.54, "electronic_permittivity": 2.38, "refractive_index_at_589_nm": 1.55, "refractive_index_at_589_nm_by_polarisation": {"across c": 1.55, "along c": 1.56}, "birefringence_at_long_wavelengths": 0.006, "birefringence_at_589_nm": 0.006, "abbe_number": 68, "onset_of_direct_absorption_at_1_per_μm_eV": 6.9, "onset_above_band_gap_eV": 0.56, "onset_of_direct_absorption_at_10_per_μm_eV": 7.99, "direct_absorption_at_589_nm_per_μm": 0, "efficiency_of_an_ideal_solar_cell_0.5_μm_thick_by_direct_absorption_percent": 0.0}, "ground_state": {"method": "r²SCAN", "program": "dft", "energy_above_hull_meV_per_atom": 17, "magnetic_order": "none"}, "notes_on_the_results": {"notes": ["Every transition is moved up by 1.09 eV, which without the coupling would make the least direct gap 6.80 eV, as in HSE06. The coupling narrows r²SCAN's least direct gap by 0.23 eV, to 5.48 eV, which the shift makes 6.57 eV. It narrows r²SCAN's band gap by 0.20 eV, and the same change turns the 6.54 eV in HSE06 into 6.34 eV.", "Direct absorption that is under 1 per μm, but can still matter in a thick piece, begins at the least direct gap of 6.57 eV.", "Some polarisation reaches 1 per μm at 6.87 eV, and at 7.02 eV all of them do, a spread of 0.14 eV. By axis, it is first reached at 6.87 eV across c and 7.02 eV along c.", "Up to 14 eV, the mean ε₂, smoothed by 0.1 eV, has a peak of 3.5 at 11.7 eV.", "Without the coupling, by the same functional and shift, absorption would reach 1 per μm at 7.05 eV, which is 0.51 eV above its band gap of 6.54 eV; the spread between polarisations would be 0.19 eV; the index at 589 nm would be 1.55; the Abbe number would be 72.6; a film's efficiency would be 0.0%."]}, "run_times": {"this_property": ["r²SCAN single point (10 atoms, 49 k-points): 8 s on 4 vCPUs (Intel Xeon).", "HSE06 single point with band energies (10 atoms, 25 k-points, bands at 4 k-points): 18 s on 16 vCPUs (Intel Xeon).", "r²SCAN+SOC single point with band energies (10 atoms, 49 k-points, with a search for the band edges over many further k-points): 2.1 min on 16 vCPUs (Intel Xeon).", "r²SCAN+SOC single point with independent-particle optics (10 atoms, 147 k-points, 9,408-point k-mesh for the optics, 92 empty bands): 28 min on 32 vCPUs (Intel Xeon).", "r²SCAN single point with independent-particle optics (10 atoms, 147 k-points, 9,408-point k-mesh for the optics, 46 empty bands): 3.7 min on 16 vCPUs (Intel Xeon).", "r²SCAN single point with independent-particle optics (10 atoms, 100 k-points, 46 empty bands, k·p interpolation between the k-points): 4.0 min on 4 vCPUs (Intel Xeon).", "Together these used 17 vCPU-hours."]}}